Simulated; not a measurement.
{"formula": "CaCoF4", "space_group": "I4/mcm", "property": "magnetic ordering temperature, exchange couplings and magnons", "method": {"name": "r²SCAN+U (U = 2.3 eV on Co) fit to collinear orders' energies, with a classical Monte Carlo", "program": "The DFT code and UppASD 6.0.2", "known_error": "On oxides and fluorides with a U it was mostly too low, and came within a quarter of the measured ordering temperature for 7 of 9 in our first test but only 1 of 11 in a second, where it gave 0.1 to 2 times the measured one, and it was far too high for a ferromagnetic iodide."}, "notes": ["These values belong to the calculated collinear order, which may well not be the real one, and another order would have others.", "The couplings are from the energies of collinear orders, with the relaxed crystal held. 14 runs were made, in cells of up to 24 atoms. The k-meshes have 30 to 75 points.", "The model leaves out anisotropy, which can hold a collinear order against a small gain.", "The Curie–Weiss temperature is much rougher than an ordering temperature, and can have the wrong sign where couplings compete.", "A coupling's neighbours are the number of such pairs that an atom of its first site has, on average.", "With the same couplings, quantum spins S would have mean-field and Curie–Weiss temperatures (S + 1)/S times as large as these classical ones.", "With a U the couplings and magnons may still be too strong. Classical spins order too low, which can hide that in the temperature.", "The remaining notes are on the crystal's structure and ground state.", "In our tests on five chlorides and bromides, the gap in r²SCAN with a U was up to 1.5 eV too narrow. We have tested no fluoride, whose gap may be several eV too narrow.", "r²SCAN+U can choose the wrong magnetic order, or give one to a crystal that really has none."], "caution": "Some of these results are doubtful; see the notes after them.", "values": {"neel_temperature_K": null, "mean_field_temperature_K": null, "curie_weiss_temperature_K": -5.8, "model_keeps_the_order": false, "magnon_bandwidth_meV": null, "mean_spins_with_what_they_induce_μB": {"Co": 3.0}, "chief_couplings": [{"pair": "Co–Co", "distance_Å": 3.76, "neighbours": 4, "spins": "opposed", "J_meV": -0.32}, {"pair": "Co–Co", "distance_Å": 5.25, "neighbours": 2, "spins": "opposed", "J_meV": -0.01}, {"pair": "Co–Co", "distance_Å": 5.31, "neighbours": 4, "spins": "parallel", "J_meV": -0.02}, {"pair": "Co–Co", "distance_Å": 6.45, "neighbours": 4, "spins": "parallel", "J_meV": -0.03}, {"pair": "Co–Co", "distance_Å": 6.45, "neighbours": 4, "spins": "parallel", "J_meV": 0.0}, {"pair": "Co–Co", "distance_Å": 7.51, "neighbours": 2, "spins": "parallel", "J_meV": 0.0}]}, "structure": {"cell": {"a": 5.312, "c": 10.499}, "sites": [["Ca", "4a", 0, 0, 0.25], ["Co", "4d", 0, 0.5, 0], ["F", "16l", 0.2037, 0.7037, 0.1232]], "relaxed_in": "r²SCAN+U (U = 2.3 eV on Co)", "starting_structure": "a calculated one from the Alexandria database"}, "ground_state": {"method": "r²SCAN+U", "program": "dft", "energy_above_hull_meV_per_atom": 46, "magnetic_order": "antiferromagnetic"}, "notes_on_the_results": {"notes": ["They are fitted to E = −Σ J e·e over pairs of unit vectors, so a positive J favours parallel spins. There are 7 couplings, out to 7.5 Å, which take in those of longer bonds. Of the couplings, 1 is too small to tell from none, and taken as none. The fit has no separate term for one bond within that reach, at 7.51 Å, so its coupling is either missing or taken in by others. The fit misses the energies by 0.00 meV per spin, where those energies span 1.4 meV per spin. One of the orders lies 0.10 meV per spin below the calculated order.", "All of one atom's couplings add up to: Co +1.09 meV. In such a sum each counts as positive where it favours this order. In the model, parallel spins lie 1.3 meV per spin above this order, with the structure held.", "Cooled in UppASD, the model ends in another collinear order, 0.10 meV per spin below this order. That gain is 15.7% of the cooled state's energy. In that state the Co–Co pairs at 5.25 Å that are opposed in this order have a mean cosine of +1.00, and the Co–Co pairs at 6.45 Å that are parallel in this order have a mean cosine of −1.00.", "In a classical Monte Carlo (UppASD) the cooled state orders at 3.2 K, against 5.0 K in mean field. Since that state isn't the collinear order that was calculated, neither of its temperatures is given as a value.", "The remaining notes are on the crystal's structure and ground state.", "Another structure of this formula, one from Alexandria in space group I4_1/a, lies 21 meV per atom below the crystal."]}, "run_times": {"this_property": ["r²SCAN+U single point, 13 runs (spin-polarised): from 9 s (12 atoms, 75 k-points) to 25 s (24 atoms, 36 k-points) on 4 vCPUs (AMD EPYC), summing to 3.7 min.", "r²SCAN+U single point (24 atoms, 30 k-points, spin-polarised): 10 s on 16 vCPUs (AMD EPYC).", "UppASD, classical Heisenberg Monte Carlo temperature scan with the model's ground state (2 spins and 20 couplings per cell, supercells of some thousands of spins): 20 s on 16 vCPUs (Intel Xeon).", "Together these used 23 vCPU-minutes."]}}